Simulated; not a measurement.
{"property": "adsorption energy", "adsorbate": "BF3", "adsorbate_name": "boron trifluoride", "adsorbate_formula": "BF3", "surface": "a free sheet of graphene", "series": ["Adsorption of the compounds MF3 on a free sheet of graphene, changing the central atom M", "Adsorption of BF3 on layered materials, changing the material"], "definition": "The energy of the slab with one adsorbate, less those of the relaxed clean slab and the free adsorbate, so that a negative one means binding. It has no zero-point, thermal or spin–orbit term.", "method": "Plane-wave PAW DFT, with a dipole correction and Gaussian smearing of 0.2 eV, extrapolated to none. r²SCAN+rVV10 relaxed the slabs at a cutoff of 570 eV with a shifted 3×3 mesh. rev-vdW-DF2 and RPBE-D3 are self-consistent single points on those structures, at 510 eV. D3 is the dftd3 library's, with zero damping for RPBE. The free adsorbate is in a box, at Γ with 0.01 eV of smearing. The DFT code's cutoffs are the middle of a smooth edge, and its single points have its search for lower electronic states. The slab's runs have no spin.", "slab": "The sheet has the bulk crystal's lattice, and one atom is held so that it can't drift. Its cell has 50 C, and one adsorbate on one side, which is 0.77 per nm².", "search": "The learned potential PET-MAD with D3 and another learned potential proposed poses from 208 starts and 48 further moves. DFT took a few steps in 9 trials, and went on to relax 4. The search was for the whole molecule, and didn't look for its reactions, whose products may lie much lower. Starts were put in contact, so a barrier may lie between the gas and a structure here.", "known_errors": "Against 9 measured energies of hydrocarbons, N₂ and CO on graphite or graphene, r²SCAN+rVV10 passed our check. It missed them by 0.01 eV on average (3% of their mean), and changes between like cases by 0.02 eV (7%). The other methods' errors in the energies were 6% in rev-vdW-DF2 and 6% in RPBE-D3. None of those adsorbates had B or F, so this case counts as unchecked. In 76 adsorptions of molecules on silicon and, less often, its oxide and nitride, mostly weak ones, the mean differences from our values corrected to CCSD(T) were 8% (0.05 eV) for r²SCAN+rVV10, 10% for rev-vdW-DF2, 12% for ωB97M-V, 15% for RPBE-D3 and 17% for HSE06-D3. In 70 random cases, two searches that were at least as thorough as this one differed by over 0.05 eV in five (by up to 1.2 eV, or about 50%), and in a sixth only one of them found a minimum with the molecule whole. So a lower structure is missed in a few per cent or more. In 25 cases, 1.3 to 2 times the area moved the energy by 0.02 eV on average (1%), and 0.19 at most. In 27 cases on nine crystalline faces, a slab half as thick again moved it by 0.01 eV on average (1%) and 0.08 at most, but on rutile TiO₂(110) the thickness moved it by up to 0.3 eV (12%).", "adsorption_energy_eV": {"r²SCAN+rVV10": -0.27, "rev-vdW-DF2": -0.21, "RPBE-D3": -0.17}, "agreement": "The 3 functionals agree on the sign. They span 0.10 eV, or 37% of r²SCAN+rVV10's value.", "in_r²SCAN+rVV10": {"geometry": {"about": "A bond here is a distance within 0.4 Å of the sum of two covalent radii, or 0.3 Å with H.", "binding": "No atom of it is within bonding distance of the surface, and it has no ordinary hydrogen bond.", "pair_that_comes_nearest_to_a_bond_ang": {"adsorbate B to surface C": 2.98}, "height_of_its_lowest_B_over_the_outermost_C_ang": 2.98, "its_most_changed_bonds_free_and_adsorbed_ang": {"B–F": [[1.311, 1.313], [1.311, 1.313], [1.311, 1.313]]}, "largest_move_in_the_slab_but_for_H_ang": {"C": 0.0}, "shortest_distance_to_its_periodic_images_ang": 10.0}, "parts_of_the_energy_eV": {"straining_the_slab": 0.0, "straining_the_adsorbate": 0.0, "joining_the_two_in_those_shapes": -0.27}, "rVV10's_term_within_the_whole_eV": -0.15, "bader_charges_e": {"net_on_the_adsorbate's_atoms": -0.03}, "dipole_of_the_free_adsorbate_debye": 0.0, "work_function_clean_and_covered_eV": [4.27, 4.32], "vibrations": {"about": "Harmonic and unscaled. The slab is fixed. Modes against the surface are rough, and those under 100 cm⁻¹ aren't listed.", "free_per_cm": [1465, 1461, 886, 684, 477, 476], "adsorbed_per_cm": [1445, 1445, 879, 651, 473, 473], "change_of_zero_point_energy_on_adsorption_eV": 0.01}, "structure": {"about": "In Å, from the slab's nearest atom, with z along the outward normal.", "cell_ang": [[12.274, 0.0, 0.0], [-6.137, 10.629, 0.0], [0.0, 0.0, 17.0]], "adsorbate": ["B 0.00 0.00 2.98", "F 0.01 -1.31 3.00", "F -1.14 0.66 3.00", "F 1.14 0.66 3.00"], "nearest_atoms_of_the_slab": ["C 0.00 0.00 0.00", "C 1.23 -0.71 0.00", "C 0.00 1.42 0.00", "C -1.23 -0.71 0.00", "C 1.23 2.13 0.00", "C 1.23 -2.13 0.00", "C -2.46 0.00 0.00", "C -1.23 2.13 0.00", "C 2.46 0.00 0.00", "C -1.23 -2.13 0.00", "C 2.46 1.42 0.00", "C -2.46 1.42 0.00", "C 0.00 -2.83 0.00"]}}, "orbital_levels_from_the_vacuum_eV": {"about": "An empty level within 1.2 eV of the vacuum is left out.", "r²SCAN+rVV10": {"free_adsorbate": {"highest_filled": -10.54}}}, "runs_below": "They are those on the slab with its adsorbate, and any that ran out of memory. The references' had like inputs, and are left out with their warnings. The first steps were stopped after six on purpose, which the DFT code can call a failure.", "run_times": ["relaxations with a learned potential, and not DFT (54 atoms): 16 s on one shared H100.", "search for poses with the learned potential PET-MAD-S 1.6.0 and D3 (54 atoms): 785 s on 16 vCPUs (AMD EPYC).", "r²SCAN+rVV10 first steps from several poses in the DFT code, 3 runs (54 atoms): 98 to 470 s each on 8 vCPUs (Intel Xeon).", "r²SCAN+rVV10 relaxation, 4 runs (54 atoms): 72 to 407 s each on 8 vCPUs (AMD EPYC, Intel Xeon).", "r²SCAN+rVV10 forces at displaced structures, for vibrations, in the DFT code (54 atoms): 2,022 s on 8 vCPUs (Intel Xeon).", "r²SCAN+rVV10 single point (54 atoms): 60 s on 8 vCPUs (AMD EPYC).", "rev-vdW-DF2 and RPBE single points (54 atoms): 38 s on 8 vCPUs (AMD EPYC)."]}